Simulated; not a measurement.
{"formula": "ZrNb3C4", "space_group": "R-3m", "property": "Bader charges", "method": {"name": "r²SCAN, with Bader's analysis of the density", "program": "our DFT code", "known_error": "In our tests on over 100 crystals, our DFT code's and VASP's mean charges of an element differed by 0.01 e in the median, and by about 0.3 e at most, in perchlorates, where our DFT code's match a calculation with all the electrons."}, "notes": ["Sites are numbered by element in the order of the structure's list, and are given only where an element's atoms differ by 0.05 e or more.", "A Bader charge is not an oxidation state: in a salt it's usually smaller, and in an alloy it also counts how the atoms share the space.", "Our own script averages the atoms' charges, and gives any maximum of the density on a bond between two like atoms of a non-metal or metalloid to those atoms.", "Electrons between the atoms, as in an electride, count as an atom's unless the density has a maximum there."], "structure": {"cell": {"a": 3.205, "c": 31.448}, "sites": [["Zr", "3a", 0, 0, 0], ["Nb", "3b", 0, 0, 0.5], ["Nb", "6c", 0, 0, 0.2482], ["C", "6c", 0, 0, 0.1259], ["C", "6c", 0, 0, 0.3778]], "relaxed_in": "r²SCAN", "starting_structure": "a calculated one from the Materials Project"}, "values": {"mean_charges_e": {"Zr": 1.96, "Nb": 1.86, "C": -1.88}, "charges_of_unlike_sites_e": {"C1": -1.85, "C2": -1.92}, "mean_basin_volumes_Å3": {"Zr": 11.1, "Nb": 11.0, "C": 12.3}}, "ground_state": {"method": "r²SCAN", "program": "our DFT code", "energy_above_hull_meV_per_atom": 9, "magnetic_order": "none"}, "run_times": {"this_property": ["Our DFT code, r²SCAN single point with Bader charges (8 atoms, 1,024 k-points): 10 s on 4 vCPUs (AMD EPYC)."]}}